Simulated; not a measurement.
{"material": "Tl on In₂AsP(001)", "family": "semiconductors under one contact", "design": {"semiconductor": "In2AsP", "face": "(001)", "contact": "Tl"}, "name": "Tl on In₂AsP(001)", "semiconductor": "In2AsP", "semiconductor_face": "(001)", "contact": "Tl", "contact_structure": "hcp", "contact_space_group": "P6_3/mmc", "spin": "none, so any magnetic order is left out", "terminating_element": null, "segregated_element": null, "method": "Periodic cells of alternating semiconductor and contact, each with two interfaces and its own orientation of the contact, which takes the strain. The learned potential PET-MAD chose each cell's endings and arrangement. Our DFT code then relaxed all but the semiconductor's middle in r²SCAN (PAW, 480 eV). A barrier joins r²SCAN's Fermi level to the bulk's HSE06 band edges through the electrostatic potential in that middle, with spin–orbit coupling in the valence edge. It and the interface energy are means of the cell's two interfaces. The interface energy is against the bulk semiconductor and the strained contact, whose strain energy is the learned potential's, at the chemical potentials given, which are in the middle of any range that is left free, and against the pure element for any added atoms. That with no reservoir has each cell at the potentials that favour it least, of those that the two crystals allow with the difference between the two mixed elements held as given. A relaxation has settled once its forces are under 0.12 eV/Å and the next step promises under 0.03 eV, or once they are under 0.35 eV/Å and two steps have gained under 0.03 eV.", "check_against_measurements": {"summary": "The calculated electron barriers were compared with 84 published values, for cleanly laid metals and a few silicides on 16 semiconductors, and their difference between two semiconductors under one contact was 0.42 eV off (root mean square), or 0.38 eV without two partly finished cases. Diamond, SiC, GaN and ZnO were then set aside, as their barriers had been 0.6 to 1.2 eV off in separate checks of changing the contact, and on the other eleven it was 0.30 eV off, against 0.58 eV for predicting none, with barriers that were 0.16 eV too low on average, and nearly 0.4 eV on ZnS, ZnTe and CdTe. The difference between two contacts on one III–V crystal was worse than predicting none, and so was that between two nitrides or other such compounds on Si or Ge. On Ge, counting a later comparison, six of the seven contacts that were calculated under 0.35 eV measure 0.49 to 0.60. The ordered alloys, InAs, GaSb, AlSb, AlP, BP, BAs, BeTe, CdSe, the polar faces of CdS, compound contacts on any of these but Si and Ge, hole barriers, interface energies and the effect of changing the face are unchecked.", "properties": {"electron barrier": {"bar": "missed, with an error in a change of 0.42 eV, against a bar of 0.40 and 1.50 for predicting no change, once two partly finished cases are counted", "least_change_taken_as_resolved": "0.45 eV"}}, "failed": {"a barrier's change between two contacts on one III–V crystal": "an error in a change of 0.22 eV, against a bar of 0.40 and 0.17 for predicting no change", "a barrier's change between two nitrides or other such compounds on Si or Ge": "an error in a change of 0.36 eV, against a bar of 0.40 and 0.26 for predicting no change"}}, "notes": ["with one cell, the barrier is that of the arrangement found, and another search could give a different one", "arsenic's chemical potential is against its layers as r²SCAN relaxed them, which lie much further apart than in grey arsenic", "every interface is clean and at 0 K; the search lets the outer 3 to 4 Å of each crystal mix, which for a reactive metal can take up most or all of the contact, as that may be only 11 Å thick", "the search is short and can miss the lowest arrangement, and the barriers have no image lowering or band bending", "the k-mesh is shifted to leave out the zone's centre, so states at a band's very edge aren't sampled; a negative barrier means that the Fermi level lies in the band, and its size is rough", "VASP supplied the band edges' small steps from the k-mesh to the true extrema, and the spin–orbit shift", "the two mixed elements' chemical potentials differ as the energies of formation of InAs and InP do, or as nearly as the contact allows", "In₂AsP is an ordered crystal, which stands for the alloy with equal parts"], "caution": "Some of these results are doubtful; see the notes after them.", "electron_barrier_eV": 0.19, "hole_barrier_eV": 0.56, "hse06_band_gap_eV": 0.75, "interface_energy_J_per_m2": 0.62, "interface_energy_with_no_reservoir_J_per_m2": 0.62, "values_are": "means over the cells", "cells_without_a_result": 0, "barrier_standard_error_eV": 0.14, "barrier_standard_error_is": "from the 0.14 eV by which such a contact's cells usually scatter", "chemical_potentials_against_the_elements_eV": {"In": -0.37, "As": -0.39, "P": -0.37, "Tl": 0.0}, "cells": [{"contact_face": "(0001)", "contact_strains_percent": [2.0, -1.9], "area_angstrom2": 54.1, "formula": "As15In27P12Tl28", "electron_barrier_eV": 0.19, "hole_barrier_eV": 0.56, "interface_energy_J_per_m2": 0.62, "rough_electron_barriers_at_the_semiconductors_upper_and_lower_faces_from_the_field_in_its_middle_eV": [0.11, 0.28], "k_mesh": [6, 4, 1], "largest_force_eV_per_angstrom": 0.055, "relaxation_settled": true, "thickest_mixed_layer_angstrom": 0.1, "contact_atoms": 28, "contact_atoms_over_3.6_angstrom_from_the_semiconductors": 18, "structure_from_the_learned_potential": {"lattice_angstrom": [[4.247, 4.248, 0.0], [-8.495, 4.248, 0.0], [-3.028, -1.297, 43.098]], "species": ["Tl", "Tl", "Tl", "Tl", "Tl", "Tl", "Tl", "Tl", "Tl", "Tl", "In", "In", "As", "As", "As", "In", "In", "In", "P", "P", "P", "In", "In", "In", "As", "As", "As", "In", "In", "In", "P", "P", "P", "In", "In", "In", "As", "As", "As", "In", "In", "In", "P", "P", "P", "In", "In", "In", "As", "As", "As", "In", "In", "In", "P", "P", "P", "In", "In", "In", "As", "As", "As", "Tl", "In", "Tl", "Tl", "Tl", "Tl", "Tl", "Tl", "Tl", "Tl", "Tl", "Tl", "Tl", "Tl", "Tl", "Tl", "Tl", "Tl", "Tl"], "cartesian_positions_angstrom": [[-5.013, 6.285, -17.006], [-5.748, 3.021, -16.929], [0.864, 4.508, -16.803], [0.016, 1.159, -16.772], [-2.558, 3.909, -16.553], [-3.419, 7.389, -14.293], [-0.726, 5.635, -14.088], [1.822, 2.483, -14.07], [-1.734, 1.95, -13.986], [-4.233, 4.398, -12.764], [0.055, 0.5, -11.835], [-0.04, 3.749, -11.808], [-6.196, 4.249, -10.595], [-2.295, 4.254, -10.585], [2.136, 4.244, -10.428], [-2.124, 6.378, -8.995], [-6.348, 6.3, -8.938], [-2.147, 2.191, -8.939], [-4.247, 2.124, -7.501], [-4.247, 6.372, -7.501], [0.0, 2.124, -7.501], [-4.247, 4.248, -6.048], [0.0, 0.0, -6.048], [0.0, 4.248, -6.048], [-6.371, 4.248, -4.501], [2.124, 4.248, -4.501], [-2.124, 4.248, -4.501], [-2.124, 6.372, -2.952], [-6.371, 6.372, -2.952], [-2.124, 2.124, -2.952], [-4.247, 2.124, -1.5], [-4.247, 6.372, -1.5], [0.0, 2.124, -1.5], [-4.247, 4.248, -0.047], [0.0, 0.0, -0.047], [0.0, 4.248, -0.047], [-6.371, 4.248, 1.5], [2.124, 4.248, 1.5], [-2.124, 4.248, 1.5], [-2.124, 6.372, 3.048], [-6.371, 6.372, 3.048], [-2.124, 2.124, 3.048], [-4.247, 2.124, 4.501], [-4.247, 6.372, 4.501], [0.0, 2.124, 4.501], [-4.247, 4.248, 5.954], [0.0, 0.0, 5.954], [0.0, 4.248, 5.954], [-6.371, 4.248, 7.501], [2.124, 4.248, 7.501], [-2.124, 4.248, 7.501], [-2.131, 6.372, 9.052], [-6.372, 6.37, 9.042], [-2.131, 2.126, 9.044], [-0.001, 2.113, 10.493], [-0.002, 6.364, 10.507], [-4.259, 6.372, 10.51], [0.044, 4.23, 11.947], [4.202, 4.25, 11.961], [-4.256, 4.245, 11.956], [-2.113, 4.173, 13.547], [-6.384, 4.298, 13.571], [2.112, 4.229, 13.659], [0.092, 2.123, 14.976], [-2.033, 6.344, 15.067], [-5.083, 6.349, 15.164], [-3.233, 2.135, 15.2], [-0.645, 4.92, 17.764], [-2.973, 7.842, 17.748], [-3.905, 4.323, 17.823], [-1.528, 1.621, 18.008], [1.964, 2.656, 18.038], [1.111, 4.326, 20.845], [0.326, 0.896, 20.668], [-1.294, 6.784, 20.515], [-2.217, 3.478, 20.785], [-4.737, 5.97, 20.677], [-1.468, 1.538, 23.492], [1.96, 2.409, 23.476], [-4.078, 4.032, 23.5], [-0.695, 4.984, 23.659], [-3.098, 7.456, 23.308]]}, "structure_relaxed_in_r2scan": {"lattice_angstrom": [[4.247, 4.248, 0.0], [-8.495, 4.248, 0.0], [-2.849, -1.17, 42.927]], "species": ["Tl", "Tl", "Tl", "Tl", "Tl", "Tl", "Tl", "Tl", "Tl", "Tl", "In", "In", "As", "As", "As", "In", "In", "In", "P", "P", "P", "In", "In", "In", "As", "As", "As", "In", "In", "In", "P", "P", "P", "In", "In", "In", "As", "As", "As", "In", "In", "In", "P", "P", "P", "In", "In", "In", "As", "As", "As", "In", "In", "In", "P", "P", "P", "In", "In", "In", "As", "As", "As", "Tl", "In", "Tl", "Tl", "Tl", "Tl", "Tl", "Tl", "Tl", "Tl", "Tl", "Tl", "Tl", "Tl", "Tl", "Tl", "Tl", "Tl", "Tl"], "cartesian_positions_angstrom": [[-5.024, 6.315, -17.02], [-5.728, 3.129, -17.009], [0.916, 4.584, -16.705], [0.089, 1.168, -16.833], [-2.498, 4.034, -16.582], [-3.463, 7.18, -14.337], [-0.622, 5.743, -14.092], [1.808, 2.415, -14.053], [-1.618, 1.934, -14.094], [-4.236, 4.33, -12.661], [0.068, 0.455, -11.898], [-0.081, 3.72, -11.852], [-6.215, 4.251, -10.562], [-2.284, 4.252, -10.548], [2.123, 4.234, -10.485], [-2.121, 6.375, -8.988], [-6.348, 6.324, -8.947], [-2.15, 2.156, -8.953], [-4.247, 2.124, -7.501], [-4.247, 6.372, -7.501], [0.0, 2.124, -7.501], [-4.247, 4.248, -6.048], [0.0, 0.0, -6.048], [0.0, 4.248, -6.048], [-6.371, 4.248, -4.501], [2.124, 4.248, -4.501], [-2.124, 4.248, -4.501], [-2.124, 6.372, -2.952], [-6.371, 6.372, -2.952], [-2.124, 2.124, -2.952], [-4.247, 2.124, -1.5], [-4.247, 6.372, -1.5], [0.0, 2.124, -1.5], [-4.247, 4.248, -0.047], [0.0, 0.0, -0.047], [0.0, 4.248, -0.047], [-6.371, 4.248, 1.5], [2.124, 4.248, 1.5], [-2.124, 4.248, 1.5], [-2.124, 6.372, 3.048], [-6.371, 6.372, 3.048], [-2.124, 2.124, 3.048], [-4.247, 2.124, 4.501], [-4.247, 6.372, 4.501], [0.0, 2.124, 4.501], [-4.247, 4.248, 5.954], [0.0, 0.0, 5.954], [0.0, 4.248, 5.954], [-6.371, 4.248, 7.501], [2.124, 4.248, 7.501], [-2.124, 4.248, 7.501], [-2.137, 6.371, 9.054], [-6.37, 6.368, 9.047], [-2.134, 2.124, 9.047], [-0.003, 2.103, 10.49], [-0.01, 6.36, 10.499], [-4.258, 6.369, 10.515], [0.034, 4.222, 11.937], [4.2, 4.245, 11.976], [-4.27, 4.234, 11.962], [-2.115, 4.13, 13.52], [-6.391, 4.258, 13.575], [2.093, 4.213, 13.634], [0.021, 2.113, 15.017], [-2.172, 6.28, 15.087], [-5.22, 6.333, 15.241], [-3.284, 2.098, 15.214], [-0.784, 4.914, 17.833], [-3.006, 7.715, 17.79], [-4.0, 4.24, 17.896], [-1.628, 1.649, 18.281], [1.864, 2.635, 18.068], [1.348, 4.439, 20.929], [0.545, 1.052, 20.631], [-1.068, 6.918, 20.571], [-1.963, 3.667, 20.885], [-4.55, 6.138, 20.478], [-1.486, 1.548, 23.488], [1.907, 2.34, 23.358], [-4.102, 4.016, 23.408], [-0.692, 5.019, 23.657], [-3.215, 7.433, 23.096]]}}], "notes_on_the_results": {"notes": ["along (001) this ordered alloy is a stack of pure planes, and the search tried only three of each face's four endings, so which parent compound's layer meets the contact, and a surplus of up to a plane, may come from that limit or from only a slight preference"]}, "run_times": ["structure search with the learned potential PET-MAD (82 atoms): 620 s on 16 vCPUs (AMD EPYC).", "r²SCAN relaxation in our DFT code (82 atoms): 75 s on 16 vCPUs (AMD EPYC).", "r²SCAN single point in our DFT code (82 atoms): 335 s on 16 vCPUs (AMD EPYC)."]}